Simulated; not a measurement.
{"formula": "LiVIrGa", "space_group": "F-43m", "property": "band gap", "method": {"name": "HSE06, without phonons or spin–orbit coupling, but for the values that name the coupling", "program": "dft", "known_error": "In our tests on nine compounds of Pd, Pt or Ir without moments, none an oxide, fluoride or chloride, HSE06 missed the measured gap by 0.3 eV on average, either way."}, "notes": ["In our tests on eight semiconductors of Ru or Ir, HSE06's gaps were 0.3 eV wider than measured on average, and r²SCAN's were the nearer in six.", "HSE06's band edges were sought on its k-mesh, at points where the ground state's bands lie at or near their edges, and where its own levels pointed to a narrower gap. So a place that symmetry doesn't fix is usually taken from those bands, and is only rough.", "The change that spin–orbit coupling makes to the gap is from HSE06 made self-consistent with it.", "Coordinates of k are in the reciprocal axes of the conventional cell."], "structure": {"cell": {"a": 5.944}, "sites": [["Li", "4a", 0, 0, 0], ["V", "4c", 0.25, 0.25, 0.25], ["Ir", "4b", 0.5, 0.5, 0.5], ["Ga", "4d", 0.75, 0.75, 0.75]], "relaxed_in": "r²SCAN", "starting_structure": "a calculated one from the Open Quantum Materials Database"}, "values": {"band_gap_eV": 1.02, "gap_type": "indirect", "valence_top_at": "W", "conduction_bottom_at": "near k = (0.59, 0.59, 0)", "least_direct_gap_eV": 1.19, "least_direct_gap_at": "W", "band_gap_with_spin_orbit_eV": 0.79, "least_direct_gap_with_spin_orbit_eV": 1.0}, "ground_state": {"method": "r²SCAN", "program": "dft", "energy_above_hull_meV_per_atom": 0, "band_gap_eV": 0.36, "band_gap_with_spin_orbit_eV": 0.3, "magnetic_order": "none"}, "run_times": {"this_property": ["HSE06 single point with band energies, 2 runs (4 atoms): 6 s (4×4×4 k-mesh, bands at 1 k-point) and 12 s (7×7×7 k-mesh, bands at 7 k-points) on 16 vCPUs.", "HSE06+SOC single point with band energies (4 atoms, 4×4×4 k-mesh, bands at 1 k-point): 16 s on 16 vCPUs (AMD EPYC).", "Together these used 9.1 vCPU-minutes."]}}